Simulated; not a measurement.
{"formula": "LiLuTeS", "space_group": "P3m1", "property": "effective masses", "method": {"name": "r²SCAN+rVV10 without spin–orbit coupling or phonons, as the bare bands' conductivity masses, averaged over each edge's carriers at 300 K", "program": "The DFT code and BoltzTraP2 26.3.1", "known_error": "In our tests against HSE06 with spin–orbit coupling, r²SCAN's mean masses were 8% off for the electrons of 12 semiconductors and 13% off for the holes of nine, which were mostly too light."}, "notes": ["A carrier's mass is the harmonic mean over directions.", "The distance to the next band is the least at one k-point, among the states within 0.1 eV of the edge.", "Spin–orbit coupling on its heavy atoms can change the masses markedly.", "Spin–orbit coupling splits a degenerate valence top, and can make the holes' density-of-states mass lighter.", "Coordinates of k are in the reciprocal axes of the conventional cell.", "The remaining notes are on the crystal's structure and ground state.", "The gap in r²SCAN+rVV10 is typically 20 to 30% too narrow, by our tests.", "With spin–orbit coupling a gap in r²SCAN+rVV10 is usually too narrow, so it needn't be nearer the real one than the gap without."], "structure": {"cell": {"a": 4.114, "c": 6.872}, "sites": [["Li", "1a", 0, 0, 0], ["Lu", "1b", "1/3", "2/3", 0.4781], ["Te", "1c", "2/3", "1/3", 0.1997], ["S", "1a", 0, 0, 0.6548]], "relaxed_in": "r²SCAN+rVV10", "starting_structure": "a calculated one, made by putting other elements into a structure from the Materials Project or the Crystallography Open Database and relaxing it with the learned potential PET-OMat"}, "values": {"electron_mass_mₑ": 0.77, "electron_masses_by_direction_mₑ": {"in the ab plane": 0.54, "along c": 5.5}, "electron_density_of_states_mass_mₑ": 4.6, "effective_density_of_conduction_states_at_300_K_per_cm3": 2.5e+20, "conduction_bottom_at": "near k = (0, 0.43, 0.39)", "distance_to_the_next_conduction_band_eV": 1.45, "hole_mass_mₑ": 0.51, "hole_masses_by_direction_mₑ": {"in the ab plane": 0.35, "along c": 4.0}, "hole_density_of_states_mass_mₑ": 1.3, "effective_density_of_valence_states_at_300_K_per_cm3": 3.5e+19, "valence_top_at": "Γ", "distance_to_the_next_valence_band_eV": 0.0}, "ground_state": {"method": "r²SCAN+rVV10", "program": "dft", "energy_above_hull_meV_per_atom": 54, "magnetic_order": "none"}, "notes_on_the_results": {"notes": ["Two bands meet at the valence top, to within 5 meV."]}, "run_times": {"this_property": ["r²SCAN+rVV10 single point with band energies, 6 runs (4 atoms, 144 k-points): from 6 s (bands at 1 k-point) to 38 s (bands at 320 k-points) on 4 vCPUs (Intel Xeon), summing to 2.4 min.", "BoltzTraP2, band interpolation and Boltzmann transport (4 atoms, 3 bands, 557 irreducible k-points): 7 s on 4 vCPUs (AMD EPYC).", "Together these used 10 vCPU-minutes."]}}